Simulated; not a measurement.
{"formula": "Ti2Fe2CoIrAl2", "space_group": "P-4m2", "property": "Mössbauer parameters", "of": {"nucleus": "57Fe"}, "method": {"name": "r²SCAN", "program": "dft", "known_error": "In our tests its isomer shifts missed 37 measured ones by 0.07 mm/s on average, and its splittings were typically a quarter off, but far more in FeSi, FeP and FeSe and where d orbitals are nearly degenerate."}, "notes": ["The parameters are for atoms at rest. Velocities are for the γ ray of 14.41 keV. The splitting has the sign of eQVzz, for the excited level's tabulated quadrupole moment Q of +160 mb (Stone, IAEA, INDC(NDS)-0833, 2021). A site's number counts its element's sites in the structure's order.", "The isomer shift is against α-iron, at room temperature, from the density at the nucleus by a straight line that is fitted to the measured shifts of 37 sites.", "Spin–orbit coupling is left out, which can move the gradients at and beside Ir. In our tests it moved some heavy elements' by next to nothing, and Bi's in Bi₂Se₃ by over half.", "The remaining notes are on the crystal's structure and ground state.", "r²SCAN puts the magnetic metals Cr, Fe and Co too low in energy beside many of their compounds, so one that has been made can seem unstable, most of all where that element is among its competing phases.", "In an intermetallic compound, boride, carbide or silicide of a transition metal, the gap in r²SCAN can be too wide as well as too narrow."], "values": {"sites": {"Fe1": {"isomer_shift_mm_per_s": 0.11, "quadrupole_splitting_mm_per_s": -0.17, "Vzz_1e21_V_per_m2": -1.02, "asymmetry": 0, "Vzz_axis": "along c"}, "Fe2": {"isomer_shift_mm_per_s": 0.19, "quadrupole_splitting_mm_per_s": 0.21, "Vzz_1e21_V_per_m2": 1.24, "asymmetry": 0, "Vzz_axis": "along c"}}, "mean_isomer_shift_mm_per_s": 0.15}, "structure": {"cell": {"a": 4.141, "c": 5.865}, "sites": [["Ti", "2g", 0, 0.5, 0.2421], ["Fe", "1a", 0, 0, 0], ["Fe", "1c", 0.5, 0.5, 0.5], ["Co", "1b", 0.5, 0.5, 0], ["Ir", "1d", 0, 0, 0.5], ["Al", "2g", 0, 0.5, 0.7546]], "relaxed_in": "r²SCAN", "starting_structure": "a calculated one from the Open Quantum Materials Database"}, "ground_state": {"method": "r²SCAN", "program": "dft", "energy_above_hull_meV_per_atom": 11, "magnetic_order": "none"}, "notes_on_the_results": {"notes": ["By Löwdin's projections, Fe1's d orbitals hold 7.07 electrons, and dxy + dx²−y² − (dxz + dyz)/2 − dz² is 0.00, with z along the axis of Vzz; Fe2's d orbitals hold 7.05 electrons, and dxy + dx²−y² − (dxz + dyz)/2 − dz² is +0.01, with z along the axis of Vzz. These counts move charge from anions to cations, so they compare only between sites with like neighbours, and to about 0.03 electron. A positive imbalance makes Vzz more positive, but uneven p orbitals, which aren't counted, often outweigh it."]}, "run_times": {"this_property": ["r²SCAN single point with electric field gradients (8 atoms, 392 k-points): 16 s on 4 vCPUs (AMD EPYC).", "r²SCAN single point (8 atoms, 392 k-points): 17 s on 4 vCPUs (AMD EPYC).", "Together these used 2.2 vCPU-minutes."]}}